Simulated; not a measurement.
{"formula": "SrFe2O4", "space_group": "P2_1/c", "property": "orbital make-up of the electronic states", "method": {"name": "r²SCAN+U (U = 2.5 eV on Fe), with Löwdin's projections of the states", "program": "our DFT code", "known_error": "In our tests on eleven compounds of Cr to Ni, VASP's U, which acts on other orbitals than our DFT code's, gave the d states 1 to 9 points more of the valence edge, in one made the lowest empty state another band's, and moved the d states' centre up by up to 0.4 eV and the anion's p down by up to 0.6 in the five where those were compared, while another choice of orbitals often changes a share by 10 to 60% of itself."}, "notes": ["Our DFT code projects the states on free atoms' orbitals, made orthogonal by Löwdin's method, and our own script averages over energy, so counts and shares are approximate.", "A shell's centre is the mean energy of the middle 80% of its filled states, over all its element's atoms, and its marks are the means around their 10% and 90% points. Its count includes its share of the bonds, so a formally empty shell has one too.", "What a shell has below the lowest energy that is counted, as in the 2s bands of N, O and F, is left out, so its count can be short.", "Energies are from the valence-band top, and states are counted down to −12 eV. A shell may have gaps between its marks, so its centre is a mean and needn't be a level. Weight in a distant band can pull a mark far out, and the centre too.", "The U lowers the filled states of the shell that it acts on and raises the empty ones, so these figures depend on its size.", "The shares of the highest filled and the lowest empty state are means over any states that are degenerate with them. Those within 0.3 eV can differ, since a flatter band nearby can outweigh that state.", "The rest of the states lies in shells that aren't named, such as most elements' outer s, or in no orbital, as between the atoms. Most metals' empty p shells aren't projected on, so their neighbours' counts and shares take in part of that weight.", "The empty d shell of Sr is projected on for the shares, and not for the counts.", "The d shell of Sr is wide enough to take in part of the neighbours' states, so its weight in the filled states can be too high.", "The remaining notes are on the crystal's structure and ground state.", "In our tests on oxides, the gap in r²SCAN with a U missed measured ones by 0.5 eV on average, and was about as often too wide as too narrow.", "r²SCAN+U can choose the wrong magnetic order, or give one to a crystal that really has none."], "structure": {"cell": {"a": 8.098, "b": 10.903, "c": 12.066, "beta": 130.72}, "sites": [["Sr", "4e", 0.2087, 0.1546, 0.2055], ["Sr", "4e", 0.228, 0.6075, 0.2341], ["Fe", "4e", 0.1631, 0.1129, 0.9068], ["Fe", "4e", 0.2529, 0.6143, 0.931], ["Fe", "4e", 0.3432, 0.1385, 0.5671], ["Fe", "4e", 0.3923, 0.6356, 0.5923], ["O", "4e", 0.0783, 0.5296, 0.7527], ["O", "4e", 0.0957, 0.2404, 0.4512], ["O", "4e", 0.1767, 0.7165, 0.4121], ["O", "4e", 0.2482, 0.5199, 0.0585], ["O", "4e", 0.304, 0.0248, 0.0809], ["O", "4e", 0.332, 0.1153, 0.8519], ["O", "4e", 0.4568, 0.1345, 0.4763], ["O", "4e", 0.4675, 0.7232, 0.7531]], "relaxed_in": "r²SCAN+U (U = 2.5 eV on Fe)", "starting_structure": "a measured one from the Crystallography Open Database"}, "values": {"filled_shells": {"Fe 3d": {"electrons_per_atom": 5.7, "centre_eV": -4.66, "lower_mark_eV": -5.9, "upper_mark_eV": -0.9}, "O 2p": {"electrons_per_atom": 5.2, "centre_eV": -2.14, "lower_mark_eV": -4.9, "upper_mark_eV": -0.4}}, "shares_within_0.3_eV_of_the_valence_band_top_percent": {"O 2p": 77, "Fe 3d": 19, "Sr 4d": 1, "the rest": 3}, "shares_within_0.3_eV_of_the_conduction_band_bottom_percent": {"Fe 3d": 84, "O 2p": 12, "Sr 4d": 2, "the rest": 3}, "shares_of_the_highest_filled_state_percent": {"O 2p": 76, "Fe 3d": 20, "Sr 4d": 1, "the rest": 3}, "shares_of_the_lowest_empty_state_percent": {"Fe 3d": 86, "O 2p": 9, "Sr 4d": 3, "the rest": 2}}, "ground_state": {"method": "r²SCAN+U", "program": "our DFT code", "energy_above_hull_meV_per_atom": 2, "magnetic_order": "antiferromagnetic"}, "run_times": {"this_property": ["Our DFT code, r²SCAN+U single point with density of states, 2 runs (56 atoms, 3×3×3 k-mesh, 210-point k-mesh for the density of states, spin-polarised): 12 to 18 min each on 16 vCPUs (AMD EPYC).", "Of these, the runs added for the analysis of the shells (methods run: r²SCAN+U) used 3.3 vCPU-hours.", "Of these, the runs added for the analysis of the band edges (methods run: r²SCAN+U) used 4.8 vCPU-hours.", "A calculation may also rest on runs that weren't added for it."]}}